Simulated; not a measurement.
{"film": "amorphous InGaZnO₄ of low density (5.24 g/cm³)", "defect": "two H in an oxygen vacancy", "method": "Plane-wave PAW DFT in VASP 6.6.1, with the potentials In_d, Ga_d_GW, Zn, O and H, at 450 eV, in a periodic amorphous cell of about 72 metal atoms, made self-consistent at the one k-point (¼, ¼, ¼). Each run begins with a rough one in PBEsol, which in a charged cell gives a BRMIX warning, as it starts from neutral atoms. Every run is a single point at a structure that r²SCAN relaxed in our DFT code, in a cell that a learned potential had quenched. A defect's structure is a minimum from a search about one site. It needn't be the lowest there, nor its charge the stable one. The cell has one defect for about 100 O, and a uniform background cancels any charge. Its O are matched to the perfect film's by the least movement, which also names any vacant site, and a distance from the defect is from the nearest of that site and its H. r²SCAN and LAK are meta-GGAs, and HSE06 is a screened hybrid. A quadrupole coupling, as NMR sees it, is C_Q = eQV_zz/h, where V_zz is the largest principal value in size of the electric field gradient at the nucleus, with the atoms at rest and no spin. η is that tensor's asymmetry, from 0 to 1, and near 1 the sign of C_Q means little. Q is 2.85783 for ²H, −25.58 for ¹⁷O, 772 for ¹¹⁵In, 107 for ⁷¹Ga and 122 for ⁶⁷Zn, in mb (Pyykkö, Mol. Phys. 116, 1328, 2018), the last good to 8%. The cores are frozen, so their polarisation is left out. The atoms described are any H, any hydroxyl's O, the nearest metal to any H on metal and, where electrons are trapped, the nearby metal or pair of metals whose spheres gain most s electrons in r²SCAN. Beside an H, those must also match the metals that hold the electrons in our DFT code. If that leaves no O or no metal, the most changed one is added, which is that within 4 Å whose 1s level the defect moves most, up or down. In, Ga and Zn count as bonded to O within 2.65, 2.35 and 2.5 Å, and to H within 2.45, 2.2 and 2.25, and H to O within 1.3.", "film's_making": "The film is modelled by 8 cubic, periodic and stoichiometric cells of 168 atoms, with no surface and no hydrogen of their own. A learned potential cooled each from a melt, at 10 K/ps from 1,900 to 700 K, in a swollen box that it then released, which left it less dense, with wider voids. r²SCAN relaxed the cells to zero pressure, though a cube keeps a shear stress of about 1 GPa, and aged them: it put a vacancy (neutral, and +2) or a proton at each O, or a hydride beside each metal atom, relaxed, undid that and relaxed again, and kept any form that was over 0.04 eV lower with no O–O or metal–metal bond. A wider search can still find lower ones. A sputtered or ALD film isn't made so, and its structure may differ.", "known_errors": "Against PySCF's r²SCAN with all electrons in 11 small molecules, the gradients at In, Ga and Zn were on average 10 to 12% too small with the usual potentials, and 2 to 4% with semicore ones, which free the next s and p shells. With either they were about 4% too small at O, and 3% too large at H. In four cells of amorphous InGaZnO₄, semicore potentials raised In's by 10%, Ga's by 9% and Zn's by 4%. No value here is corrected for that. In five defects' cells with the usual potentials, a cutoff of 600 eV or four k-points moved an element's in r²SCAN by under 1% on average. No larger cell was tried, and no second code has repeated a film.", "lab_check": "Against seven measured couplings of Zn, Ga and O in crystalline oxides and hydroxides, r²SCAN's median miss was 20%, which misses our bar of 15%, LAK's 20% and HSE06's 18%. r²SCAN's were 20 to 26% too small at three Ga, 43% at the one Zn, and up to 17% too large at three O. With semicore potentials, which we tried afterwards, its median miss was 18%. We found none at In or H, or in a film.", "series": "Quadrupole couplings: pairs of H in oxygen vacancies in amorphous InGaZnO₄ of low density (5.24 g/cm³)", "cell": {"name": "cell 8, site 75", "atoms_with_no_defect": "In24 Ga24 Zn24 O96", "side_Å": 13.34, "film's_density_g/cm³": 5.24}, "charge": "0", "hydrogen_is": "two H on metals", "metals_about_the_vacant_site_in_the_perfect_film": "Ga2Zn", "atoms_within_4_Å_of_the_defect_or_described_below,_by_their_numbers_in_this_cell,_xyz_in_Å": "the vacant site: -0.16 0.03 0.14; H 167: 0.00 0.00 0.00; H 168: -1.21 -2.49 0.51; Ga 25: 1.26 -0.19 1.03; In 17: -2.13 -3.98 0.67; Ga 28: -0.92 -0.68 -1.45; O 150: -0.38 -2.36 -1.91; O 162: -2.62 -0.40 -0.88; O 75: 2.28 -1.46 0.11; O 138: -0.21 0.39 -2.72; O 135: -1.55 -4.03 2.80; O 120: -3.96 -2.81 1.24; O 108: 0.89 -0.67 2.73; Zn 61: -3.80 -2.02 -0.69; O 137: -1.98 2.43 0.29; O 157: 2.47 1.21 1.25; O 102: -3.11 -3.61 -1.58; O 128: -1.13 -5.31 -0.69; Zn 71: -3.18 1.21 1.26; O 111: 1.75 -4.09 -0.49; In 12: -1.28 -4.29 -2.54; Ga 30: 1.36 -3.05 -2.01; In 2: 1.81 0.35 -3.23; Ga 44: -4.20 -1.58 2.63; O 145: -3.18 -0.09 2.69; Ga 26: -0.16 -5.20 3.17; Zn 58: 3.66 -0.90 -1.20; O 106: 3.39 0.80 -1.95", "nuclei": [{"nucleus": "²H of atom 167", "is": "an H on metal", "neighbours_(and_how_many_O_each_metal_has)": "Ga at 1.64 Å (3 O), Ga at 1.85 Å (3 O); nearest O at 2.71 and 2.76 Å", "C_Q_MHz": {"r²SCAN": 0.084, "LAK": 0.088, "HSE06": 0.087}, "η": {"r²SCAN": 0.1, "LAK": 0.1, "HSE06": 0.1}}, {"nucleus": "²H of atom 168", "is": "an H on metal", "neighbours_(and_how_many_O_each_metal_has)": "In at 1.76 Å (5 O); nearest O at 2.57 and 2.78 Å", "C_Q_MHz": {"r²SCAN": 0.057, "LAK": 0.06, "HSE06": 0.058}, "η": {"r²SCAN": 0.06, "LAK": 0.06, "HSE06": 0.07}}, {"nucleus": "¹⁷O of atom 108", "is": "the most changed O within 4 Å", "neighbours_(and_how_many_O_each_metal_has)": "Ga at 1.80 Å (3 O), Zn at 1.93 Å (4 O), Zn at 1.95 Å (4 O)", "from_the_defect_Å": 2.88, "in_the_perfect_film": "Ga at 1.80 Å (4 O), Zn at 1.92 Å (4 O), Zn at 1.92 Å (4 O)", "moved_from_there_Å": 0.28, "in_the_perfect_film_in_r²SCAN": {"C_Q_MHz": -4.33, "η": 0.71}, "C_Q_MHz": {"r²SCAN": -4.94, "LAK": -4.64, "HSE06": -5.11}, "η": {"r²SCAN": 0.83, "LAK": 0.81, "HSE06": 0.83}}, {"nucleus": "⁷¹Ga of atom 25", "is": "the nearest metal to an H on metal", "neighbours": "O at 1.80, 1.86 and 1.88 Å; H at 1.64 Å; nearest metal Zn at 2.98 Å", "from_the_defect_Å": 1.64, "in_the_perfect_film": "O at 1.80, 1.81, 1.88 and 1.88 Å; nearest metal Zn at 3.06 Å", "moved_from_there_Å": 0.13, "in_the_perfect_film_in_r²SCAN": {"C_Q_MHz": 16.7, "η": 0.95}, "C_Q_MHz": {"r²SCAN": 13.6, "LAK": 13.5, "HSE06": 14.2}, "η": {"r²SCAN": 0.86, "LAK": 0.87, "HSE06": 0.88}}, {"nucleus": "¹¹⁵In of atom 17", "is": "the nearest metal to an H on metal", "neighbours": "O at 2.15, 2.21, 2.25, 2.30 and 2.48 Å; H at 1.76 Å; nearest metal Zn at 2.91 Å", "from_the_defect_Å": 1.76, "in_the_perfect_film": "O at 2.04, 2.07, 2.17, 2.18 and 2.34 Å; nearest metal Zn at 3.04 Å", "moved_from_there_Å": 0.25, "in_the_perfect_film_in_r²SCAN": {"C_Q_MHz": -324, "η": 0.53}, "C_Q_MHz": {"r²SCAN": -299, "LAK": -296, "HSE06": -315}, "η": {"r²SCAN": 0.97, "LAK": 0.98, "HSE06": 0.96}}], "other_atoms_within_4_Å": {"columns": "the atom (and its neighbours), its distance from the defect in Å, C_Q in MHz in the perfect film in r²SCAN, the same here in r²SCAN, LAK and HSE06, and η here in r²SCAN", "rows": ["Ga 28 (3 O and 1 H, was 4 O) 1.85 16.1 33.4 33.6 35.2 0.30", "O 150 (InGa2) 2.57 5.10 6.12 5.74 6.33 0.47", "O 162 (Ga2Zn, was Ga2Zn2) 2.70 -2.88 -4.45 -4.14 -4.69 0.67", "O 75 (Ga2Zn) 2.71 4.67 4.87 4.63 5.00 0.75", "O 138 (InGaZn) 2.76 5.20 5.63 5.13 5.88 0.44", "O 135 (InGa2) 2.78 5.56 5.63 5.34 5.78 0.62", "O 120 (In2GaZn, was InGaZn) 2.86 4.70 3.41 3.26 3.50 0.46", "Zn 61 (4 O) 2.89 -20.7 -19.1 -19.3 -19.9 0.11", "O 137 (GaZn2) 3.02 5.72 4.72 4.40 4.83 0.48", "O 157 (Ga2Zn) 3.02 4.52 4.90 4.64 5.00 0.50", "O 102 (In2Zn2) 3.04 -3.16 3.75 3.45 3.84 0.84", "O 128 (In3) 3.07 5.19 4.35 3.97 4.60 0.25", "Zn 71 (4 O) 3.43 20.9 28.3 28.8 28.9 0.58", "O 111 (InGa2) 3.52 5.82 5.75 5.28 6.00 0.31", "In 12 (5 O, was 6 O) 3.55 222 -208 -204 -219 0.93", "Ga 30 (4 O) 3.65 -6.8 -10.2 -10.4 -10.7 0.46", "In 2 (5 O) 3.72 142 143 142 151 0.19", "Ga 44 (4 O) 3.77 -8.3 15.1 15.0 15.6 0.58", "O 145 (Ga2Zn) 3.79 6.11 5.28 4.87 5.47 0.46", "Ga 26 (4 O) 3.94 -12.5 -13.7 -13.6 -14.2 0.70", "Zn 58 (4 O) 3.96 26.8 26.4 26.8 26.8 0.71", "O 106 (In2Zn) 3.99 5.48 5.42 4.88 5.71 0.88"]}, "run_times": ["r²SCAN ground state, with core levels and field gradients, in VASP, 2 runs (168 to 169 atoms): 573 to 614 s each on 16 vCPUs (AMD EPYC, Intel Xeon).", "LAK ground state, with core levels and field gradients, in VASP (169 atoms): 764 s on 16 vCPUs (Intel Xeon).", "HSE06 ground state, with core levels and field gradients, in VASP (169 atoms): 3,665 s on 16 vCPUs (AMD EPYC)."]}